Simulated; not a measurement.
{"formula": "Co(SO4)2", "space_group": "P1", "property": "magnetic ground state among collinear orders", "method": {"name": "r²SCAN+U (U = 2.3 eV on Co)", "program": "dft", "known_error": "On oxides and halides with a U in our tests, it told rightly whether a magnet has a net moment or is an antiferromagnet in 158 of 184, missed measured ordered moments by 0.3 μB on average, and gave an order to 10 of 11 that really have none. Its competing phases and elements may have used any of our builds. Put on one zero, their energies agreed within 0.13 meV per atom in nine of ten, but about one magnetic run in fifty ended in another state."}, "notes": ["The moments are spins alone, and a site's is that within a sphere whose radius is about 0.4 of its atom's shortest bond.", "A label such as Co2 counts that element's sites, in the structure's order.", "In our tests on oxides, the gap in r²SCAN with a U missed measured ones by 0.5 eV on average, and was about as often too wide as too narrow.", "With a U, an order of the d orbitals can distort a crystal far more than it really does."], "caution": "Some of these results are doubtful; see the notes after them.", "structure": {"cell": {"a": 8.086, "b": 8.327, "c": 8.793, "alpha": 93.5, "beta": 115.04, "gamma": 118.45}, "sites": [["Co", "1a", 0, 0, 0], ["Co", "1a", 0.0279, 0.5132, 0.5291], ["Co", "1a", 0.4261, 0.7069, 0.1353], ["S", "1a", 0.1956, 0.2997, 0.8107], ["S", "1a", 0.2231, 0.3987, 0.3166], ["S", "1a", 0.5078, 0.8801, 0.8409], ["S", "1a", 0.5097, 0.1258, 0.309], ["S", "1a", 0.9335, 0.8099, 0.3279], ["S", "1a", 0.9432, 0.6147, 0.8356], ["O", "1a", 0.0278, 0.6986, 0.3895], ["O", "1a", 0.0297, 0.9873, 0.471], ["O", "1a", 0.0351, 0.3179, 0.6613], ["O", "1a", 0.0668, 0.3862, 0.371], ["O", "1a", 0.0817, 0.2361, 0.145], ["O", "1a", 0.0843, 0.1084, 0.8245], ["O", "1a", 0.1657, 0.7066, 0.9912], ["O", "1a", 0.3091, 0.5835, 0.2763], ["O", "1a", 0.3108, 0.4478, 0.9809], ["O", "1a", 0.3215, 0.0837, 0.1422], ["O", "1a", 0.3511, 0.3248, 0.751], ["O", "1a", 0.3521, 0.689, 0.6982], ["O", "1a", 0.3955, 0.3888, 0.4488], ["O", "1a", 0.4247, 0.9992, 0.8299], ["O", "1a", 0.4628, 0.0982, 0.4552], ["O", "1a", 0.563, 0.8388, 0.0173], ["O", "1a", 0.5681, 0.9817, 0.299], ["O", "1a", 0.6959, 0.3197, 0.3541], ["O", "1a", 0.704, 0.7073, 0.2923], ["O", "1a", 0.7169, 0.9709, 0.8431], ["O", "1a", 0.7887, 0.4255, 0.8209], ["O", "1a", 0.8767, 0.7531, 0.8482], ["O", "1a", 0.9491, 0.8512, 0.1752], ["O", "1a", 0.9617, 0.6184, 0.6715]], "relaxed_in": "r²SCAN+U (U = 2.3 eV on Co)", "starting_structure": "a calculated one from the Alexandria database"}, "values": {"magnetic_order": "ferrimagnetic", "kind_of_order_is_decided_in_this_method": false, "net_moment_μB_per_formula_unit": 2.33, "magnetisation_T": 0.18, "site_moments_μB": {"Co2": 2.99, "Co3": 2.97, "Co1": -3.01, "O5": -0.08, "O22": -0.11, "O20": -0.04, "O9": 0.08, "O16": 0.22, "O7": 0.08, "O3": 0.25, "O12": 0.09, "O24": 0.16, "O14": 0.05, "O11": 0.43, "O15": 0.4, "O13": 0.07, "O2": 0.42, "O19": 0.3, "O17": 0.27, "O8": 0.11, "O4": 0.13, "O1": 0.07, "O18": 0.08}, "list_of_orders": [{"order": "the ground state's order (spins opposed in none of the Co2–Co3 pairs at 4.57 Å, all of the Co1–Co3 pairs at 4.83 Å, all at 4.91 Å, all at 4.93 Å and none of the Co2–Co3 pairs at 5.49 Å)", "energy_meV_per_magnetic_atom": -3.9}, {"order": "spins opposed in all of the Co2–Co3 pairs at 4.57 Å, none of the Co1–Co3 pairs at 4.83 Å, none at 4.91 Å, all at 4.93 Å and all of the Co2–Co3 pairs at 5.49 Å", "energy_meV_per_magnetic_atom": -3.0}, {"order": "spins opposed in all of the Co2–Co3 pairs at 4.57 Å, none of the Co1–Co3 pairs at 4.83 Å, none at 4.91 Å, all at 4.93 Å and none of the Co2–Co3 pairs at 5.49 Å", "energy_meV_per_magnetic_atom": -2.1}, {"order": "parallel spins", "energy_meV_per_magnetic_atom": 0}]}, "ground_state": {"method": "r²SCAN+U", "program": "dft", "energy_above_hull_meV_per_atom": 139}, "notes_on_the_results": {"notes": ["By their coarse meshes of k-points, the list's energies can be several meV off.", "The crystal's relaxation began in space group R3 with 33 atoms in the primitive cell, and didn't keep that symmetry.", "Spins are parallel out to 4.57 Å, and opposed in all of the Co1–Co3 pairs at 4.81 Å and in all at 4.92 Å.", "This is the lowest state found from 33 collinear starts. The list's distances and energies, per Co, are from rougher runs with fewer k-points, on the structure relaxed from parallel spins. With the two compared states relaxed and with the full k-points, this state lies 5.0 meV per Co below parallel spins. The list leaves out further states, from −1.2 up.", "The electrons with a U may settle in several states, and this is the lowest that a search found in this cell. The orbitals with a U have less symmetry than the starting structure, and the atoms were free to follow. A run that starts from free atoms' orbitals, with high parallel spins, ends instead in a metal. Before DFT's relaxation, which may have begun from a structure that a learned potential had relaxed, that lies 33 meV per atom above the lowest state that a search of the orbitals finds."]}}